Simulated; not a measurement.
{"formula": "ZnAl2Te4", "space_group": "I-4", "property": "point defect", "of": {"defect": "V on Zn's site"}, "method": {"name": "HSE06 supercell at one k-point, with the atoms held where r²SCAN+rVV10 left them after a search in PBEsol, and corrected for its size", "program": "VASP 6.6.1, with our DFT code for the band gap and the permittivities, and pydefect 0.10.1 for the correction", "known_error": "Twelve levels of V to Ni in five semiconductors, none an oxide or halide, lay 0.2 eV too near the valence band on average and up to 0.75."}, "notes": ["Charges from +3 to −3 were calculated, in a supercell of 56 atoms whose images lie 12.0 Å apart. There, at one mean-value k-point, away from Γ, VASP relaxed 39 defect structures with PBEsol, and then, with r²SCAN+rVV10, the best at each charge that the defect held. A relaxation stops, often at its first step in the second functional, once it is predicted to gain under 4 meV more in the first or 8 meV in the second, and that gain is counted. One that runs out of steps may have up to 50 meV left. The size correction (after Kumagai and Oba) uses a static permittivity of 9.6 to 9.8 by axis.", "Where V has a partly filled d or f shell, its levels are less sure, since its structures and spins come from semilocal functionals, and a hybrid too can misplace such a shell.", "Only the nearest neighbours are listed, so longer bonds may be left out.", "The remaining notes are on the crystal's structure and ground state.", "The gap in r²SCAN+rVV10 is typically 20 to 30% too narrow, by our tests.", "With spin–orbit coupling a gap in r²SCAN+rVV10 is usually too narrow, so it needn't be nearer the real one than the gap without."], "caution": "Some of these results are doubtful; see the notes after them.", "values": {"host_band_gap_eV": 2.44, "stable_charges": [1, 0, -1], "transition_levels": [{"charges": "+1/0", "above_valence_band_eV": 0.58, "below_conduction_band_eV": 1.86}, {"charges": "0/-1", "above_valence_band_eV": 2.2, "below_conduction_band_eV": 0.24}]}, "structure": {"cell": {"a": 6, "c": 11.829}, "sites": [["Zn", "2a", 0, 0, 0], ["Al", "2b", 0, 0, 0.5], ["Al", "2c", 0, 0.5, 0.25], ["Te", "8g", 0.2349, 0.2617, 0.6328]], "relaxed_in": "r²SCAN+rVV10", "starting_structure": "a calculated one from the Materials Project"}, "ground_state": {"method": "r²SCAN+rVV10", "program": "our DFT code", "energy_above_hull_meV_per_atom": 0, "magnetic_order": "none"}, "notes_on_the_results": {"notes": ["VASP then ran HSE06 on seven of the defect's structures and on the perfect cell, with the atoms held. Those are the states that were stable in r²SCAN or might become so, with any other spin that lay lowest in PBEsol but that neither of the two could hold, and the hybrid hasn't tested any other charge. The valence-band top is the perfect cell's highest level, moved by r²SCAN's step from its k-point to the true top, and the gap of 2.4 eV is HSE06's by our DFT code. These values leave out spin–orbit coupling, which narrows the ground state's gap by 0.27 eV.", "As the Fermi level rises through the gap, the defect's charge goes from +1 to 0, then −1. (+1/0) lies 0.58 eV above the valence-band top and 1.86 eV below the conduction-band bottom. (0/−1) lies 2.20 eV above the valence-band top and 0.24 eV below the conduction-band bottom.", "Counting from the valence-band top, the study from r²SCAN+rVV10's energies, in the same gap, has (+1/0) at 0.86 eV; (0/−1) at 2.12 eV.", "At a charge of +1, with two unpaired electrons and 87% of the atoms' spin on one V, it has 4 Te at 2.66 Å, where Zn had 4 Te at 2.65 Å. At a charge of 0, with three unpaired electrons and 94% of the atoms' spin on one V, it has 4 Te at 2.73 Å, where Zn had 4 Te at 2.65 Å. At a charge of −1, with four unpaired electrons and 92% of the atoms' spin on one V, it has 4 Te at 2.73 Å, where Zn had 4 Te at 2.65 Å.", "In HSE06 some of the charge is in a band at a charge of +3, +2 and −3, so those are left out.", "HSE06 often makes so wide a gap too narrow, by a few tenths of an eV or, in the widest, by over 2 eV, so levels may lie further from one edge or both than is given, and one just inside the true gap may be missed."]}, "run_times": {"this_property": ["Our DFT code, r²SCAN single point, 2 runs (7 atoms): 8 s (4×4×4 k-mesh) and 13 s (200 k-points) on 4 vCPUs (AMD EPYC).", "Our DFT code, r²SCAN single point with band energies, 3 runs (7 atoms): from 8 s (5×5×5 k-mesh, bands at 4 k-points) to 15 s (4×4×4 k-mesh, bands at 62 k-points) on 4 vCPUs (AMD EPYC), summing to 37 s.", "Our DFT code, HSE06 single point with band energies (7 atoms, 4×4×4 k-mesh, bands at 2 k-points): 48 s on 16 vCPUs (AMD EPYC).", "Our DFT code, r²SCAN DFPT Γ-point phonons, permittivity and Born charges with their ground state (7 atoms, 75 k-points, 7×7×7 k-mesh for the density and further k-points of its own for the field's response): 44 s on 16 vCPUs (AMD EPYC).", "pydefect, finite-size charge corrections, 49 runs: 2 to 3 s each on 4 vCPUs, summing to 1.8 min.", "Its runs, timed or not, include those on the perfect crystal, and the semilocal search for the defect's structures."]}}